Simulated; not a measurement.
{"formula": "AgAl2O(BO3)2", "space_group": "C2", "property": "relaxed structure and formation energy", "method": {"name": "r²SCAN", "program": "dft", "known_error": "On oxides and halides in our tests, it missed measured formation enthalpies by 0.07 eV per atom and volumes by 1% on average. Its competing phases and elements may have used any of our builds. Put on one zero, their energies agreed within 0.13 meV per atom in nine of ten, but about one magnetic run in fifty ended in another state."}, "notes": ["A learned potential took the relaxation's first steps, and DFT finished it. No distortion of lower symmetry was looked for, except any that an order of spins or orbitals brings, so the crystal may be unstable against one.", "The hull is built from a list of measured and predicted phases of these elements, in the same method. Most of those were relaxed by a learned potential and then loosely by DFT, which in a few left the potential's cell as it was.", "In our tests the cohesive energies of 22 transition metals missed by 0.4 eV per atom on average, and a compound carries its elements' errors in proportion.", "A label such as O1 counts that element's sites, in the structure's order.", "The formation energy is relative to fcc Ag, fcc Al, α-rhombohedral B and O₂ molecules.", "Our list of phases has no other structure of this formula, so none was compared.", "r²SCAN can choose the wrong magnetic order, or give one to a crystal that really has none."], "caution": "Some of these results are doubtful; see the notes after them.", "values": {"formation_energy_eV_per_atom": -2.393, "energy_above_hull_meV_per_atom": 108, "cohesive_energy_eV_per_atom": 5.92, "band_gap_eV": 0.61, "gap_is_direct": false, "least_direct_gap_eV": 0.62, "density_g_per_cm3": 3.2, "volume_Å3_per_atom": 12.78, "magnetic_order": "ferromagnetic", "kind_of_order_is_decided_in_this_method": false, "net_moment_μB_per_formula_unit": 1.0, "dimensions_of_bonding": 3, "is_polar": true, "nearest_neighbours_Å": {"B–O": 1.35, "Al–O": 1.68, "Ag–O": 2.18}, "neighbours": {"Ag": "6 O (2 at 2.18, 2 at 2.33 and 2 at 2.54 Å) [AgO₆ trigonal prism]", "Al": "4 O at 1.68 to 1.80 Å [AlO₄ tetrahedron, angles 105 to 115°]", "B": "3 O (1 at 1.35, 1 at 1.37 and 1 at 1.39 Å)", "O1": "2 Al at 1.68 Å (177° apart)", "O2 and O4": "1 B at 1.37 to 1.39 Å, 1 Al at 1.78 to 1.80 Å (B–O–Al 128°) and 1 Ag at 2.18 to 2.33 Å", "O3": "1 B at 1.35 Å, 1 Al at 1.77 Å (B–O–Al 130°) and 1 Ag at 2.54 Å"}, "shortest_distances_of_other_pairs_Å": {"Al–Al": 3.36, "Ag–Al": 3.41}, "lowest_mixture_of_other_formulas": [{"formula": "Al8O5(BO4)(BO3)3", "space_group": "C2/m", "share_of_atoms": 0.5, "formation_energy_eV_per_atom": -3.087}, {"formula": "AgB2O4", "space_group": "I-42d", "share_of_atoms": 0.35, "formation_energy_eV_per_atom": -1.904, "structure_is_by_analogy": true}, {"formula": "AgAlO2", "space_group": "P6_3/mmc", "share_of_atoms": 0.133, "formation_energy_eV_per_atom": -2.182, "structure_is_from": "the Materials Project"}, {"formula": "O2", "space_group": "C2/m", "share_of_atoms": 0.017, "formation_energy_eV_per_atom": -0.028, "structure_is_from": "the Materials Project"}], "energy_above_that_mixture_meV_per_atom": 108}, "structure": {"cell": {"a": 8.294, "b": 4.771, "c": 8.281, "beta": 110.64}, "sites": [["Ag", "2a", 0, 0, 0], ["Al", "4c", 0.0872, 0.4629, 0.7163], ["B", "4c", 0.2166, 0.4628, 0.1941], ["O", "2b", 0, 0.4533, 0.5], ["O", "4c", 0.0621, 0.3411, 0.1863], ["O", "4c", 0.1502, 0.7986, 0.806], ["O", "4c", 0.2261, 0.7488, 0.1949]], "relaxed_in": "r²SCAN", "before_relaxation": {"source": "a calculated one from the Open Quantum Materials Database", "space_group": "R32", "cell": {"a": 4.786, "c": 23.198}, "sites": [["Ag", "3a", 0, 0, 0], ["Al", "6c", 0, 0, 0.4275], ["B", "6c", 0, 0, 0.2676], ["O", "3b", 0, 0, 0.5], ["O", "18f", 0.0241, 0.7263, 0.2684]]}}, "notes_on_the_results": {"notes": ["Another state ties with parallel spins, which are shown by convention.", "The crystal's relaxation began in space group R32 with 12 atoms in the primitive cell, and didn't keep that symmetry.", "Through its 6 O, Ag shares corners with 6 Al and 6 B. Through its 4 O, Al shares corners with 3 Ag, 1 Al (Al–O–Al 177°) and 3 B. Through its 3 O, B shares corners with 3 Ag and 3 Al.", "The magnetic order is undecided, since the lowest states are too close to rank with confidence.", "The starting structure's symmetry leaves electrons in a partly filled degenerate level, so strains that split it were tried too, and led to this state.", "The band gap runs from the top of the valence bands at Γ in the majority spin to the bottom of the conduction bands at a point near k = (0.97, 0.12, −0.53) in the other. The least direct gap within one spin lies at the zone-boundary point k = (1, 0, −0.5). Here k is in the reciprocal axes of the conventional cell.", "Without a U, the gap in r²SCAN of a compound with moments on an open d shell can be several times too narrow."]}, "run_times": {"relaxation_and_ground_state": ["The learned potential PET-MAD, first guess at the structure, which DFT may not use (12 atoms): 12 s on 4 vCPUs (AMD EPYC).", "r²SCAN single point, 10 runs (12 atoms): from 9 s (196 k-points, light settings) to 18 s (120 k-points, spin-polarised, light settings) on 4 vCPUs (AMD EPYC), summing to 2.4 min.", "r²SCAN single point, 11 runs (spin-polarised): from 8 s (24 atoms, 98 k-points, light settings) to 33 s (48 atoms, 64 k-points, light settings) on 16 vCPUs (AMD EPYC), summing to 2.8 min.", "r²SCAN relaxation, 2 runs (12 atoms, 256 k-points, spin-polarised): 13 s (5 steps) and 39 s (11 steps) on 16 vCPUs (AMD EPYC).", "r²SCAN single point with band energies, 3 runs (12 atoms, 240 k-points, spin-polarised): from 14 s (bands at 27 k-points) to 22 s (bands at 233 k-points) on 16 vCPUs (AMD EPYC), summing to 50 s.", "Together these used 82 vCPU-minutes."]}}